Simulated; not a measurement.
{"formula": "CrFe2GaC", "space_group": "P4/mmm", "property": "plasma frequency and Fermi velocity", "method": {"name": "r²SCAN", "program": "The DFT code and BoltzTraP2 26.3.1", "known_error": "In our tests on 28 metals, its plasma frequencies missed the measured ones by 13% in the median and were mostly too high, most of all in the magnets Fe and FeSn, at 1.7 and 2.6 times the measured."}, "notes": ["BoltzTraP2 interpolated the bands from 280 irreducible k-points. The sums over the Fermi surface are at 300 K, without spin–orbit coupling, averaged over magnetic domains. The plasma frequency is Drude's, unscreened. All electrons are taken to have one mean free path λ, which isn't calculated. Correlations that make electrons heavier are left out.", "These are the figures of the magnetic order that is given, and can change much with that order.", "The remaining notes are on the crystal's structure and ground state.", "r²SCAN puts the magnetic metals Cr, Fe and Co too low in energy beside many of their compounds, so one that has been made can seem unstable, most of all where that element is among its competing phases.", "r²SCAN can give a metal moments that are too large, or that the real one lacks, and can choose the wrong order."], "caution": "The crystal's structure or ground state is in some doubt; see the notes after the results.", "values": {"plasma_frequency_eV": 2.71, "rms_fermi_velocity_1e5_m_per_s": 2.3, "resistivity_times_mean_free_path_1e-16_ohm_m2": 16.8, "lowest_plasma_frequency_eV": 2.64, "highest_plasma_frequency_eV": 2.85, "resistivity_times_mean_free_path_along_best_axis_1e-16_ohm_m2": 14.5, "resistivity_times_mean_free_path_along_worst_axis_1e-16_ohm_m2": 18.2, "spin_polarisation_of_current_percent": -8}, "structure": {"cell": {"a": 3.812, "c": 3.877}, "sites": [["Cr", "1a", 0, 0, 0], ["Fe", "2e", 0, 0.5, 0.5], ["Ga", "1c", 0.5, 0.5, 0], ["C", "1b", 0, 0, 0.5]], "relaxed_in": "r²SCAN", "starting_structure": "a calculated one from the Alexandria database"}, "ground_state": {"method": "r²SCAN", "program": "dft", "energy_above_hull_meV_per_atom": 141, "magnetic_order": "ferrimagnetic"}, "notes_on_the_results": {"notes": ["The plasma frequency is 2.64 eV in the ab plane and 2.85 along c, with a root mean square of 2.71.", "The resistivity times λ is 18.2 × 10⁻¹⁶ Ω m² in the ab plane and 14.5 along c, with a harmonic mean of 16.8.", "The mean plasma frequency is 1.84 eV for the majority spin and 1.99 eV for the minority spin, which add in squares. In these sums the two spins have 0.32 and 0.28 states per eV and atom, with root-mean-square velocities of 2.13 and 2.49 × 10⁵ m/s. With one relaxation time, the current's spin polarisation is 8%, in favour of the minority spin.", "The remaining notes are on the crystal's structure and ground state.", "Against the structure on which the magnetic orders were first compared, the lowest one's relaxation strains the crystal by up to 2.4%."]}, "run_times": {"this_property": ["r²SCAN single point with band energies, 3 runs (10 atoms, 9×9×9 k-mesh, spin-polarised): from 12 s (bands at 125 k-points) to 46 s (bands at 280 k-points) on 16 vCPUs, summing to 97 s.", "BoltzTraP2, band interpolation and Boltzmann transport, 2 runs (10 atoms, 11 bands): 6 s (125 irreducible k-points) and 6 s (280 irreducible k-points) on 4 vCPUs (AMD EPYC).", "Together these used 27 vCPU-minutes."]}}